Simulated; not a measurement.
{"step": "SiH3N(C(CH3)(NCH3))(CH3)* → Me-amd* + SiH3*", "abbreviations": {"Me-amd": "N,N'-dimethylacetamidinate, C4H9N2"}, "face": "Cu(111)", "about": "Part of a network of reactions for the thermal atomic layer deposition of Cu on itself. The slab was cut from the crystal at rev-vdW-DF2's lattice (a = 3.608 Å), and is 6.2 Å thick, with its lowest 50% of atoms held. In rev-vdW-DF2's tests of this slab with Cl, CO and an adatom, a finer k-mesh than the energies' moved an energy of adsorption by up to 0.02 eV (1.4%), a wider cell (where the site was the same) by 0.03 eV (2.2%), and more held layers by 0.04 eV (3.0%), where the percentages are of those energies' mean size.", "method": "Plane-wave PAW DFT in our DFT code. rev-vdW-DF2 made the structures and vibrations, from starts that learned potentials proposed, and r²SCAN+rVV10, optB88-vdW and RPBE are single points on those structures. optB88-vdW is close kin to rev-vdW-DF2, so their agreement shows little, and RPBE has no dispersion, so it binds large fragments too weakly. A star marks what is adsorbed. Each fragment is alone in its cell on a clean face, where a film that grows is crowded and rough. Energies are electronic, with no zero-point energy unless they say so. The slab is Cu64, with its lowest 32 atoms held, in a cell of 0.90 nm² by 25 Å, with a dipole correction. Its k-mesh is 2×2 shifted for structures and 4×4 shifted for energies, which are extrapolated from a Gaussian smearing of 0.2 eV. Each energy had a search for lower electronic states. rev-vdW-DF2's also tested for a magnet, and the other methods have spin only where it found one. Wavenumbers are with the slab held still, so by the reduced mass the stretch of a bond to one of its atoms is too low, by up to about half where that atom is much the lighter. Reactants and products are each at their lowest found, and apart, from runs that aren't among those timed here. For a metal complex that any cycle doses, a whole silane, H2, O2, O3 and N2O, that is only among the forms in which it lands from the gas. Free molecules and solids were relaxed in rev-vdW-DF2 too, in cells and meshes of their own, and each method has one cutoff for them and the slab. Atoms count as bonded within 1.22 times the sum of their covalent radii plus 0.1 Å, and hollows of different stacking aren't told apart.", "search": "The learned potential PET-MAD began 18 scans and 40 guesses with the bonds half made, and refined the lowest, which it also tried at 24 other places. Another learned potential climbed from 32 copies of the lowest tops. DFT tried 1 of the lowest paths, and a lower one may exist. Moves between sites and conformers are taken to be faster than the step. One calculator jumped between all these structures, which is the likely cause of any warning on its trajectory's energy.", "known_errors": ["Against 15 barriers of small molecules on Ru, Rh, Ir and NiAl, derived from measurements (three are those of functionals that match molecular beams, one of them RPBE), the mean absolute error was 0.41 eV (46% of the mean size) in rev-vdW-DF2, 0.50 (55%) in r²SCAN+rVV10, 0.35 (39%) in optB88-vdW and 0.16 (18%) in RPBE. On average rev-vdW-DF2 put the 7 from the gas 0.56 eV (77%) too low, the 5 splittings on the surface 0.29 eV (31%) too low and the 3 recombinations 0.28 eV (22%) too high. In rev-vdW-DF2, 29 differences between them of over 0.2 eV (0.87 on average) were 58% off, and 86% had the right sign. So rev-vdW-DF2 missed our pass mark (0.2 eV and 25%, with differences under 50% off and 85% right in sign). RPBE met it. Trends between faces are barely tested. No measured case had a halogen, a precursor or a large ligand, or was on Mo or a silicide.", "A random 162 steps were searched again on PET-MAD alone, about three times as hard and from another seed. In rev-vdW-DF2 its top was over 0.1 eV lower (about 14% of a typical barrier) in 24, and that much higher in 11. Only 10 of the lower ones were converged saddles that lead to the products, and those were at most 0.5 eV lower.", "As a test of the program alone, VASP made r²SCAN+rVV10 single points on the same structures for 1099 steps of smaller fragments without spin. Its barriers differed from our DFT code's by a mean 0.004 eV (0.6% of their mean size), and by at most 0.03."], "outcome": "The top is a saddle that was converged on DFT's forces, with a negative curvature along its mode. DFT relaxations from its two sides gave the structures before and after it. Those could stop at 0.05 eV/Å, so either may be a shelf and no true minimum.", "top_above_the_reactants_eV": {"rev-vdW-DF2": 0.42, "r²SCAN+rVV10": 0.43, "optB88-vdW": 0.44, "RPBE": 0.49, "range": "0.07 eV, 16% of their mean size (0.02 eV without RPBE)"}, "top_above_the_free_molecule_eV": {"rev-vdW-DF2": -0.47, "r²SCAN+rVV10": -1.05, "optB88-vdW": -0.4, "RPBE": 1.29, "range": "2.34 eV, 292% of their mean size (0.65 eV without RPBE)", "signs": "differ, but only by RPBE's"}, "reaction_energy_eV": {"rev-vdW-DF2": -0.13, "r²SCAN+rVV10": -0.13, "optB88-vdW": -0.19, "RPBE": -0.35, "range": "0.22 eV, 110% of their mean size (0.06 eV without RPBE)", "signs": "agree"}, "rates": {"about": "By transition-state theory, at kT/h over the highest in free energy of the top and the two sides, with no tunnelling, diffusion or count of equivalent paths. Where two fragments meet, a constant is per site, and is to be multiplied by both coverages. The adsorbate's atoms vibrate harmonically on a rigid slab, with imaginary modes and those under 50 cm⁻¹ raised to that, which understates the entropy of what is loosely bound.", "°C": [200, 300, 400], "forward": {"rev-vdW-DF2_zero_point_change_to_the_top_eV": -0.03, "rev-vdW-DF2_prefactor_over_the_top_at_300_°C_per_s": "2.3e+12", "log10_rate_constant_per_s": {"rev-vdW-DF2": [8.1, 8.9, 9.4], "r²SCAN+rVV10": [8.0, 8.8, 9.4], "optB88-vdW": [7.9, 8.7, 9.3], "RPBE": [7.4, 8.3, 9.0], "range": [0.7, 0.6, 0.4], "range_without_RPBE": [0.2, 0.2, 0.1]}}, "backward": {"rev-vdW-DF2_zero_point_change_to_the_top_eV": 0.02, "rev-vdW-DF2_prefactor_over_the_top_at_300_°C_per_s": "1.1e+11", "log10_rate_constant_per_s": {"rev-vdW-DF2": [5.0, 6.0, 6.7], "r²SCAN+rVV10": [4.9, 6.0, 6.7], "optB88-vdW": [4.2, 5.4, 6.2], "RPBE": [2.0, 3.6, 4.6], "range": [3.0, 2.4, 2.1], "range_without_RPBE": [0.8, 0.6, 0.5]}}, "from_the_gas": {"about": "Of an ideal gas that is trapped at every collision, and then either leaves or takes this step, on 15 sites a nm².", "collisions_per_site_and_s_at_10_Pa": [7500.0, 6800.0, 6300.0], "log10_chance_per_collision": {"rev-vdW-DF2": [-1.9, -2.8, -3.4], "r²SCAN+rVV10": [0.0, 0.0, 0.0], "optB88-vdW": [-2.7, -3.4, -3.9], "RPBE": [-20.7, -18.3, -16.6], "range": [20.7, 18.3, 16.6], "range_without_RPBE": [2.7, 3.4, 3.9]}}}, "in_rev-vdW-DF2": {"apart": {"SiH3N(C(CH3)(NCH3))(CH3)*": "N to 1 Cu; Si to 3 Cu; H to 1 Cu (×2)", "Me-amd*": "N to 1 Cu (×2)", "SiH3*": "Si to 3 Cu; H to 1 Cu"}, "along_the_path": {"before": {"eV_against_the_top_on_the_structures_mesh": -0.46, "parting_N11–Si16_Å": 1.82, "bonded": "N to 1 Cu; Si to 3 Cu; H to 1 Cu (×2)"}, "top": {"eV_against_the_top_on_the_structures_mesh": 0.0, "parting_N11–Si16_Å": 2.47, "bonded": "N to 1 Cu (×2); Si to 3 Cu; H to 1 Cu (×2)"}, "after": {"eV_against_the_top_on_the_structures_mesh": -0.62, "parting_N11–Si16_Å": 3.52, "bonded": "N to 1 Cu (×2); Si to 3 Cu"}}, "at_the_top": {"bonds_to_the_slab_Å": {"N5–Cu(s)": [2.01], "N11–Cu(s)": [2.06], "Si16–Cu(s)": [2.31, 2.33, 2.5], "H17–Cu(s)": [1.73], "H19–Cu(s)": [1.71]}, "own_bonds_Å": {"C1–N5": 1.47, "N5–C6": 1.32, "C6–C7": 1.51, "C6–N11": 1.37, "N11–C12": 1.47, "Si16–H17": 1.6, "Si16–H18": 1.5, "Si16–H19": 1.61}, "bader_charge_e": -0.35, "bader_charges_e": {"C1": 0.32, "N5": -1.11, "C6": 0.99, "C7": 0.01, "N11": -1.1, "C12": 0.31, "Si16": 1.81}, "work_function_eV": {"clean": 5.02, "with_it": 3.61}, "d_band_centre_of_the_bonded_atoms_when_clean_eV": -2.44, "largest_move_of_a_slab_atom_Å": 0.16, "wavenumbers_cm-1": "244i 53 67 92 108 136 173 184 202 212 229 273 283 315 356 367 423 506 520 561 593 678 711 796 942 1002 1015 1067 1071 1078 1093 1096 1116 1125 1314 1351 1374 1395 1409 1415 1426 1432 1445 1456 1472 1518 1537 2100 2891 2893 2944 2950 2956 2967 2968 3003 3082", "structure_Å": "C1 0.00 0.00 2.89; H2 0.81 -0.63 3.29; H3 -0.58 -0.62 2.19; H4 -0.68 0.29 3.71; N5 0.52 1.16 2.16; C6 1.07 2.14 2.83; C7 1.29 2.06 4.33; H8 0.98 1.10 4.75; H9 2.36 2.20 4.55; H10 0.75 2.86 4.84; N11 1.41 3.30 2.19; C12 2.34 4.19 2.91; H13 2.49 5.10 2.32; H14 1.97 4.49 3.90; H15 3.33 3.71 3.03; Si16 -0.66 4.59 1.82; H17 -1.08 3.04 1.70; H18 -1.19 4.94 3.17; H19 0.55 5.65 1.70; Cu(s) 0.38 1.05 0.15; Cu(s) 1.65 3.29 0.14; Cu(s) 0.39 5.59 0.01; Cu(s) -1.02 3.23 -0.02; Cu(s) -2.19 5.50 0.07"}}, "notes": ["In RPBE the reactant lies above the free molecule at this structure, so that method's rates here mean little."], "doubts": ["Some of these results are doubtful; see the notes after them."], "notes_on_the_results": {"doubts": ["On PET-MAD the molecule broke as it landed in 48 of 112 tries, so it probably also has a faster way to split than this one."]}, "run_times": ["a search for a fragment's poses with the learned potential PET-MAD (83 atoms): 1,790 s on 16 vCPUs (AMD EPYC).", "a search for a step's saddles with the learned potential PET-MAD (83 atoms): 1,042 s on 16 vCPUs (AMD EPYC).", "rev-vdW-DF2 search for a saddle and its ends in our DFT code, with the learned potential PET-MAD choosing the steps (83 atoms): 1,262 s on 16 vCPUs (Intel Xeon).", "rev-vdW-DF2 relaxation of a slab in our DFT code (64 atoms): 33 s on 16 vCPUs (AMD EPYC).", "rev-vdW-DF2 single point on a slab in our DFT code, with a search for lower electronic states, 3 runs (64 to 83 atoms): 22 to 425 s each on 16 vCPUs (AMD EPYC).", "r²SCAN+rVV10 single point on a slab in our DFT code, with a search for lower electronic states, 2 runs (64 to 83 atoms): 210 to 263 s each on 16 vCPUs (AMD EPYC).", "optB88-vdW single point on a slab in our DFT code, with a search for lower electronic states, 2 runs (64 to 83 atoms): 73 to 99 s each on 16 vCPUs (AMD EPYC, Intel Xeon).", "RPBE single point on a slab in our DFT code, with a search for lower electronic states, 2 runs (64 to 83 atoms): 50 to 85 s each on 16 vCPUs (AMD EPYC).", "searches for saddles and their ends with a learned potential, and not DFT (83 atoms): 15 s on one shared H100.", "rev-vdW-DF2 force constants of an adsorbate by finite differences in our DFT code, 4 runs (83 atoms): 482 to 911 s each on 16 vCPUs (AMD EPYC, Intel Xeon)."]}